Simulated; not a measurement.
{"formula": "Cs3B6H12S4Br", "space_group": "P6_3mc", "property": "Raman spectrum", "method": {"name": "harmonic modes at Γ, from force constants, Born charges and Raman tensors by perturbation theory in r²SCAN, with Placzek's formula for a powder's areas at 532 nm and 300 K, off resonance", "program": "The DFT code, with our own scripts for the modes, their symmetries and their areas", "known_error": "In our tests on 40 insulators, half of 110 measured Raman lines were met within 1.4%, and nine in ten within 7%; the line of largest area was the one that is measured strongest in 8 of 10 crystals (whose spectra we took from memory), and no efficiency was set against a measured one."}, "notes": ["Strongest means of largest area. Widths aren't calculated, and a narrow line may stand taller.", "Only a few kinds of bond are examined in naming a mode's motion, so it may also stretch others.", "Polar modes are given at their transverse frequencies, with only the Raman area that is scattered within about 15 cm⁻¹ of those. Their longitudinal and oblique waves scatter at other frequencies, and are left out of the lines, the total and the shares.", "Stability away from Γ wasn't calculated.", "The remaining notes are on the crystal's structure and ground state.", "The gap in r²SCAN is typically 20 to 30% too narrow, by our tests."], "structure": {"cell": {"a": 10.479, "c": 8.735}, "sites": [["Cs", "6c", 0.159, 0.841, 0], ["B", "6c", 0.2349, 0.7651, 0.3727], ["B", "6c", 0.432, 0.568, 0.662], ["H", "6c", 0.4297, 0.5703, 0.8003], ["H", "6c", 0.4939, 0.5061, 0.6113], ["H", "12d", 0.1089, 0.4107, 0.329], ["S", "2b", "1/3", "2/3", 0.2904], ["S", "6c", 0.2311, 0.7689, 0.5925], ["Br", "2a", 0, 0, 0.2528]], "relaxed_in": "r²SCAN", "starting_structure": "a calculated one from the Materials Project"}, "values": {"lines_allowed_by_symmetry": 67, "strongest_line_cm-1": 2482, "strongest_line_percent_of_area": 24, "strongest_line_efficiency_1e-9_per_cm_per_sr": 150, "total_efficiency_1e-9_per_cm_per_sr": 650, "lines": [{"frequency_cm-1": 41, "symmetry": "E2", "area_percent_of_strongest": null, "kinetic_energy_and_motion": "Cs 89%"}, {"frequency_cm-1": 41, "symmetry": "E1", "area_percent_of_strongest": null, "kinetic_energy_and_motion": "Cs 83%"}, {"frequency_cm-1": 45, "symmetry": "E2", "area_percent_of_strongest": null, "kinetic_energy_and_motion": "Cs 73%, Br 17%"}, {"frequency_cm-1": 48, "symmetry": "E2", "area_percent_of_strongest": null, "kinetic_energy_and_motion": "Cs 95%"}, {"frequency_cm-1": 49, "symmetry": "E1", "area_percent_of_strongest": null, "kinetic_energy_and_motion": "Cs 96%"}, {"frequency_cm-1": 63, "symmetry": "A1", "area_percent_of_strongest": 1, "kinetic_energy_and_motion": "Br 46%, Cs 33%"}, {"frequency_cm-1": 64, "symmetry": "E1", "area_percent_of_strongest": "<1", "kinetic_energy_and_motion": "S 39%, Cs 39%, B 18%; shifts B₆H₁₂S₄ groups"}, {"frequency_cm-1": 65, "symmetry": "A1", "area_percent_of_strongest": 4, "kinetic_energy_and_motion": "Cs 67%, Br 15%"}, {"frequency_cm-1": 72, "symmetry": "E2", "area_percent_of_strongest": "<1", "kinetic_energy_and_motion": "Br 39%, S 35%, B 18%"}, {"frequency_cm-1": 74, "symmetry": "E2", "area_percent_of_strongest": "<1", "kinetic_energy_and_motion": "Br 41%, Cs 28%, S 20%"}, {"frequency_cm-1": 79, "symmetry": "A1", "area_percent_of_strongest": "<1", "kinetic_energy_and_motion": "Cs 42%, Br 27%, S 20%"}, {"frequency_cm-1": 81, "symmetry": "E1", "area_percent_of_strongest": "<1", "kinetic_energy_and_motion": "Br 78%, Cs 19%"}, {"frequency_cm-1": 85, "symmetry": "E2", "area_percent_of_strongest": "<1", "kinetic_energy_and_motion": "S 56%, B 27%; turns B₆H₁₂S₄ groups"}, {"frequency_cm-1": 97, "symmetry": "E1", "area_percent_of_strongest": "<1", "kinetic_energy_and_motion": "S 58%, B 28%; turns B₆H₁₂S₄ groups"}, {"frequency_cm-1": 199, "symmetry": "E1", "area_percent_of_strongest": 2, "kinetic_energy_and_motion": "B 51%, H 38%; bends B₆H₁₂S₄ groups"}, {"frequency_cm-1": 203, "symmetry": "E2", "area_percent_of_strongest": "<1", "kinetic_energy_and_motion": "B 49%, H 38%; bends B₆H₁₂S₄ groups"}, {"frequency_cm-1": 222, "symmetry": "E1", "area_percent_of_strongest": 19, "kinetic_energy_and_motion": "S 58%, B 31%; bends B₆H₁₂S₄ groups"}, {"frequency_cm-1": 226, "symmetry": "E2", "area_percent_of_strongest": 8, "kinetic_energy_and_motion": "S 62%, B 30%; bends B₆H₁₂S₄ groups"}, {"frequency_cm-1": 257, "symmetry": "E1", "area_percent_of_strongest": 19, "kinetic_energy_and_motion": "S 44%, B 32%, H 24%; bends B₆H₁₂S₄ groups"}, {"frequency_cm-1": 258, "symmetry": "A1", "area_percent_of_strongest": 9, "kinetic_energy_and_motion": "S 45%, B 31%, H 23%; bends B₆H₁₂S₄ groups"}, {"frequency_cm-1": 261, "symmetry": "E2", "area_percent_of_strongest": 16, "kinetic_energy_and_motion": "S 38%, B 36%, H 26%; bends B₆H₁₂S₄ groups"}, {"frequency_cm-1": 314, "symmetry": "E2", "area_percent_of_strongest": "<1", "kinetic_energy_and_motion": "S 54%, H 30%, B 16%; bends B₆H₁₂S₄ groups"}, {"frequency_cm-1": 318, "symmetry": "E1", "area_percent_of_strongest": 2, "kinetic_energy_and_motion": "S 53%, H 31%, B 16%; bends B₆H₁₂S₄ groups"}, {"frequency_cm-1": 323, "symmetry": "A1", "area_percent_of_strongest": "<1", "kinetic_energy_and_motion": "S 49%, H 33%, B 17%; bends B₆H₁₂S₄ groups"}, {"frequency_cm-1": 389, "symmetry": "A1", "area_percent_of_strongest": 24, "kinetic_energy_and_motion": "S 97%; bends B₆H₁₂S₄ groups"}, {"frequency_cm-1": 544, "symmetry": "E1", "area_percent_of_strongest": "<1", "kinetic_energy_and_motion": "B 78%; stretches B–S"}, {"frequency_cm-1": 545, "symmetry": "A1", "area_percent_of_strongest": "<1", "kinetic_energy_and_motion": "B 78%; stretches B–S"}, {"frequency_cm-1": 547, "symmetry": "E2", "area_percent_of_strongest": "<1", "kinetic_energy_and_motion": "B 78%; stretches B–S"}, {"frequency_cm-1": 567, "symmetry": "A1", "area_percent_of_strongest": 38, "kinetic_energy_and_motion": "B 84%; stretches B–S symmetrically"}, {"frequency_cm-1": 587, "symmetry": "E2", "area_percent_of_strongest": "<1", "kinetic_energy_and_motion": "B 59%, S 34%; stretches B–S"}, {"frequency_cm-1": 588, "symmetry": "E1", "area_percent_of_strongest": 2, "kinetic_energy_and_motion": "B 58%, S 34%; stretches B–S"}, {"frequency_cm-1": 625, "symmetry": "E2", "area_percent_of_strongest": "<1", "kinetic_energy_and_motion": "B 61%, H 22%, S 17%; stretches B–S antisymmetrically"}, {"frequency_cm-1": 628, "symmetry": "E1", "area_percent_of_strongest": "<1", "kinetic_energy_and_motion": "B 62%, H 21%, S 17%; stretches B–S antisymmetrically"}, {"frequency_cm-1": 630, "symmetry": "E1", "area_percent_of_strongest": 5, "kinetic_energy_and_motion": "B 62%, S 23%; stretches B–S"}, {"frequency_cm-1": 633, "symmetry": "A1", "area_percent_of_strongest": 6, "kinetic_energy_and_motion": "B 63%, S 22%; stretches B–S"}, {"frequency_cm-1": 633, "symmetry": "E2", "area_percent_of_strongest": 7, "kinetic_energy_and_motion": "B 62%, S 23%; stretches B–S"}, {"frequency_cm-1": 688, "symmetry": "E2", "area_percent_of_strongest": "<1", "kinetic_energy_and_motion": "H 57%, B 33%; bends B₆H₁₂S₄ groups"}, {"frequency_cm-1": 691, "symmetry": "E1", "area_percent_of_strongest": "<1", "kinetic_energy_and_motion": "H 57%, B 32%; bends B₆H₁₂S₄ groups"}, {"frequency_cm-1": 775, "symmetry": "A1", "area_percent_of_strongest": "<1", "kinetic_energy_and_motion": "H 52%, B 39%; bends B₆H₁₂S₄ groups"}, {"frequency_cm-1": 783, "symmetry": "E1", "area_percent_of_strongest": "<1", "kinetic_energy_and_motion": "H 53%, B 38%; bends B₆H₁₂S₄ groups"}, {"frequency_cm-1": 783, "symmetry": "E2", "area_percent_of_strongest": "<1", "kinetic_energy_and_motion": "H 54%, B 38%; bends B₆H₁₂S₄ groups"}, {"frequency_cm-1": 964, "symmetry": "E1", "area_percent_of_strongest": "<1", "kinetic_energy_and_motion": "H 94%; bends B₆H₁₂S₄ groups"}, {"frequency_cm-1": 965, "symmetry": "E2", "area_percent_of_strongest": "<1", "kinetic_energy_and_motion": "H 94%; bends B₆H₁₂S₄ groups"}, {"frequency_cm-1": 1009, "symmetry": "E1", "area_percent_of_strongest": 7, "kinetic_energy_and_motion": "H 97%; bends B₆H₁₂S₄ groups"}, {"frequency_cm-1": 1010, "symmetry": "E2", "area_percent_of_strongest": 3, "kinetic_energy_and_motion": "H 97%; bends B₆H₁₂S₄ groups"}, {"frequency_cm-1": 1032, "symmetry": "E2", "area_percent_of_strongest": "<1", "kinetic_energy_and_motion": "H 89%; bends B₆H₁₂S₄ groups"}, {"frequency_cm-1": 1036, "symmetry": "E1", "area_percent_of_strongest": "<1", "kinetic_energy_and_motion": "H 89%; bends B₆H₁₂S₄ groups"}, {"frequency_cm-1": 1084, "symmetry": "E1", "area_percent_of_strongest": "<1", "kinetic_energy_and_motion": "H 84%, B 15%; bends B₆H₁₂S₄ groups"}, {"frequency_cm-1": 1088, "symmetry": "E2", "area_percent_of_strongest": "<1", "kinetic_energy_and_motion": "H 84%, B 15%; bends B₆H₁₂S₄ groups"}, {"frequency_cm-1": 1092, "symmetry": "A1", "area_percent_of_strongest": "<1", "kinetic_energy_and_motion": "H 84%, B 16%; bends B₆H₁₂S₄ groups"}, {"frequency_cm-1": 1107, "symmetry": "E2", "area_percent_of_strongest": 4, "kinetic_energy_and_motion": "H 91%; bends B₆H₁₂S₄ groups"}, {"frequency_cm-1": 1107, "symmetry": "E1", "area_percent_of_strongest": 8, "kinetic_energy_and_motion": "H 91%; bends B₆H₁₂S₄ groups"}, {"frequency_cm-1": 1115, "symmetry": "A1", "area_percent_of_strongest": "<1", "kinetic_energy_and_motion": "H 90%; bends B₆H₁₂S₄ groups"}, {"frequency_cm-1": 1143, "symmetry": "A1", "area_percent_of_strongest": "<1", "kinetic_energy_and_motion": "H 92%; bends B₆H₁₂S₄ groups"}, {"frequency_cm-1": 1147, "symmetry": "E2", "area_percent_of_strongest": "<1", "kinetic_energy_and_motion": "H 90%; bends B₆H₁₂S₄ groups"}, {"frequency_cm-1": 1148, "symmetry": "E1", "area_percent_of_strongest": 4, "kinetic_energy_and_motion": "H 90%; bends B₆H₁₂S₄ groups"}, {"frequency_cm-1": 2442, "symmetry": "E1", "area_percent_of_strongest": 4, "kinetic_energy_and_motion": "H 95%; stretches B–H symmetrically"}, {"frequency_cm-1": 2444, "symmetry": "E2", "area_percent_of_strongest": 3, "kinetic_energy_and_motion": "H 95%; stretches B–H symmetrically"}, {"frequency_cm-1": 2451, "symmetry": "A1", "area_percent_of_strongest": 23, "kinetic_energy_and_motion": "H 95%; stretches B–H symmetrically"}, {"frequency_cm-1": 2470, "symmetry": "E2", "area_percent_of_strongest": "<1", "kinetic_energy_and_motion": "H 95%; stretches B–H symmetrically"}, {"frequency_cm-1": 2471, "symmetry": "E1", "area_percent_of_strongest": 12, "kinetic_energy_and_motion": "H 95%; stretches B–H symmetrically"}, {"frequency_cm-1": 2482, "symmetry": "A1", "area_percent_of_strongest": 100, "kinetic_energy_and_motion": "H 95%; stretches B–H symmetrically"}, {"frequency_cm-1": 2494, "symmetry": "E2", "area_percent_of_strongest": 7, "kinetic_energy_and_motion": "H 89%; stretches B–H antisymmetrically"}, {"frequency_cm-1": 2497, "symmetry": "A1", "area_percent_of_strongest": 20, "kinetic_energy_and_motion": "H 89%; stretches B–H antisymmetrically"}, {"frequency_cm-1": 2502, "symmetry": "E1", "area_percent_of_strongest": 6, "kinetic_energy_and_motion": "H 89%; stretches B–H antisymmetrically"}, {"frequency_cm-1": 2528, "symmetry": "E1", "area_percent_of_strongest": 17, "kinetic_energy_and_motion": "H 89%; stretches B–H antisymmetrically"}, {"frequency_cm-1": 2529, "symmetry": "E2", "area_percent_of_strongest": 32, "kinetic_energy_and_motion": "H 89%; stretches B–H antisymmetrically"}], "optical_modes_by_where_symmetry_allows_them": {"Raman": "26E2", "Raman and infrared": "16A1 + 25E1", "neither Raman nor infrared": "9A2 + 17B1 + 9B2"}, "mean_electronic_permittivity": 2.94}, "ground_state": {"method": "r²SCAN", "program": "dft", "energy_above_hull_meV_per_atom": 0, "magnetic_order": "none"}, "notes_on_the_results": {"notes": ["Its lines under 50 cm⁻¹ aren't counted among the strongest, in the shares or in the efficiencies. They lie close to the laser's own line, and their areas go nearly as the inverse square of an unsure frequency. As calculated, and in percent of the strongest line above 50 cm⁻¹, those areas are 1 at 41, under 1 at 41, under 1 at 45, under 1 at 48 and 3 at 49 cm⁻¹.", "In the vibration at 2482 cm⁻¹, with the largest move of an atom taken as 0.1 Å, the first-order changes of length include +0.03 to +0.11 Å for B–H (1.21 Å long).", "For the three strongest lines above 50 cm⁻¹, the sites with at least 15% of the kinetic energy are: H3 (84%) in the A1 line at 2482 cm⁻¹; B2 (45%) and B1 (40%) in the A1 line at 567 cm⁻¹; H3 (88%) in the E2 line at 2529 cm⁻¹. An element's sites are numbered in the structure's order."]}, "run_times": {"this_property": ["r²SCAN DFPT Γ-point phonons, permittivity and Born charges with their ground state (52 atoms, 3×3×3 k-mesh, further k-points of its own for the field's response): 3.8 min on 16 vCPUs (Intel Xeon).", "r²SCAN DFPT Raman tensors and χ⁽²⁾ with their ground state (52 atoms, 2×2×2 k-mesh, 3×3×3 k-mesh for the density and further k-points of its own for the field's response): 2.1 min on 16 vCPUs (AMD EPYC).", "Together these used 94 vCPU-minutes."]}}